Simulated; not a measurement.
{"formula": "KEuGeS4", "space_group": "P2_1", "property": "the electronic and static permittivities, Born charges and optical vibrations at Γ", "method": {"name": "the dielectric response, starting from the crystal as relaxed in PBE0", "program": "our DFT code", "as_run": ["Our DFT code calculated the response to a field and the vibrations at Γ by perturbation theory in PBE0, for the relaxed crystal, in its magnetic order. The force constants come from a coarser k-mesh than usual, on which soft polar vibrations come out too soft."], "in_general": "Perturbation theory gives the electronic permittivity and, except in most magnets, the Born charges. Where it can't take the ground state's functional, another stands in. Harmonic vibrations give the ions' part. Against measurements, r²SCAN's electronic permittivity was typically 5% off (HSE06's 2%), at worst 31% high or 66% low, and the top frequency 3%. Across 120 crystals, r²SCAN's static permittivity was typically 4% off below 20, and 21% above. Our DFT code gives the electrons' response and force constants. A repeat uses VASP. Our own scripts take slopes where runs give only forces or Berry phases, impose symmetry and sum rules, find the modes, and apply Gonze and Lee's formulas."}, "notes": ["Our DFT code calculated the response to a field and the vibrations at Γ by perturbation theory in PBE0, for the relaxed crystal, in its magnetic order. The force constants come from a coarser k-mesh than usual, on which soft polar vibrations come out too soft."], "caution": "Some of these results are doubtful; see the notes after them.", "structure": {"cell": {"a": 6.622, "b": 6.747, "c": 8.712, "beta": 106.9}, "sites": [["K", "2a", 0.2327, 0, 0.4344], ["Eu", "2a", 0.2685, 0.9746, 0.946], ["Ge", "2a", 0.274, 0.5172, 0.1743], ["S", "2a", 0.0689, 0.5818, 0.9298], ["S", "2a", 0.0734, 0.5225, 0.3338], ["S", "2a", 0.4805, 0.2503, 0.7799], ["S", "2a", 0.4708, 0.2476, 0.1994]], "relaxed_in": "PBE0", "starting_structure": "a measured one from the Crystallography Open Database"}, "values": {"electronic_permittivity": null, "static_permittivity": null, "refractive_index": null, "birefringence": null, "lowest_optical_vibration_at_Γ_in_cm⁻¹": null, "highest_vibration_at_Γ_without_the_longitudinal_shift_in_cm⁻¹": null, "highest_vibration_at_Γ_with_the_longitudinal_shift_in_cm⁻¹": null}, "notes_on_the_results": {"notes": ["This tool's values are printed only as calculated, and are too unsure to count as results. It has a soft vibration that may be polar, which may need a finer k-mesh than is used for a cell of this size.", "Electronic permittivity ε∞, with the ions held: 4.75 along b, and from 3.63 to 5.22 in the plane of a and c, with a mean of 4.54. Well below the gap and above the vibrations, the mean gives a refractive index of 2.130, and the birefringence is 0.379.", "Born charges in e, as means over directions, with their range over an element's sites: K +1.39, Eu +3.18, Ge +2.43, S −1.78 to −1.74.", "Static permittivity, with the ions free and the cell held: 11.8 along b, and from 7.14 to 11.8 in the plane of a and c, with a mean of 10.3. Of the 5.74 that the ions add to the mean, 0.79 comes from the vibration at 110 cm⁻¹ (kinetic energy 87% K), 0.75 from that at 55 cm⁻¹ (88% K) and 0.57 from that at 140 cm⁻¹ (46% Eu, 30% S and 23% Ge). The polar vibrations' mean frequency, weighted by what each adds and taken over inverse squares, is 93 cm⁻¹.", "Optical vibrations at Γ, without the longitudinal shift, run from 55 to 424 cm⁻¹, and number 39. The lowest one's kinetic energy is 88% K, and the highest one's 64% S and 36% Ge. With the field that a long polar wave brings, the highest frequency in any direction is 445 cm⁻¹."], "on_the_method": {"caveats": ["This tool's values are printed only as calculated, and are too unsure to count as results. It has a soft vibration that may be polar, which may need a finer k-mesh than is used for a cell of this size."]}}, "run_times": {"this_calculation": ["Our DFT code, PBE0 DFPT Γ-point phonons with their ground state (14 atoms, 12 k-points, spin-polarised): 2.2 h on 32 vCPUs (AMD EPYC).", "Our DFT code, PBE0 single point (14 atoms, 24 k-points, spin-polarised): 4.1 min on 16 vCPUs (Intel Xeon).", "Our DFT code, PBE0 DFPT permittivity and Born charges with their ground state (14 atoms, 24 k-points, spin-polarised): 64 min on 32 vCPUs (AMD EPYC).", "Together these used 106 vCPU-hours."]}}